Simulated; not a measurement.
{"formula": "Y3Mg2Ag", "space_group": "P4/mmm", "property": "magnetic ground state among collinear orders", "method": {"name": "r²SCAN", "program": "dft", "known_error": "On metals with no moment on V to Ni or in an f shell in our tests, it told rightly whether a magnet has a net moment or is an antiferromagnet in 4 of 7, gave moments to 7 of 18 that have no magnetic order, and made weak magnets' moments several times too large. Its competing phases and elements may have used any of our builds. Put on one zero, their energies agreed within 0.13 meV per atom in nine of ten, but about one magnetic run in fifty ended in another state."}, "notes": ["The moments are spins alone, and a site's is that within a sphere whose radius is about 0.4 of its atom's shortest bond.", "A label such as Y1 counts that element's sites, in the structure's order."], "caution": "Some of these results are doubtful; see the notes after them.", "values": {"magnetic_order": "ferromagnetic", "kind_of_order_is_decided_in_this_method": false, "net_moment_μB_per_formula_unit": 0.25, "magnetisation_T": 0.018, "site_moments_μB": {"Y1": 0.11}, "spin_polarisation_at_fermi_level_percent": -6, "list_of_orders": [{"order": "parallel spins", "energy_meV_per_magnetic_atom": 0}, {"order": "no moments", "energy_meV_per_magnetic_atom": 9.1}]}, "structure": {"cell": {"a": 3.723, "c": 11.396}, "sites": [["Y", "1a", 0, 0, 0], ["Y", "2g", 0, 0, 0.3464], ["Mg", "2h", 0.5, 0.5, 0.1694], ["Ag", "1d", 0.5, 0.5, 0.5]], "relaxed_in": "r²SCAN", "starting_structure": "a calculated one from the Alexandria database"}, "ground_state": {"method": "r²SCAN", "program": "dft", "energy_above_hull_meV_per_atom": 6}, "notes_on_the_results": {"notes": ["By their coarse meshes of k-points, the list's energies can be several meV off.", "The polarisation is averaged over about 0.1 eV, and is negative since it favours the minority spin.", "The magnetic order is undecided, since a rougher run with opposed spins, which are slight within the atomic spheres, ended near or below parallel spins and wasn't followed up. The values are for the lowest of the other states. DFT often gives a metal weak moments that the real one lacks, so this one's may not be real.", "No state is clearly lower than this one, of those found from six collinear starts. The list's distances and energies, per magnetic atom, are from rougher runs with fewer k-points, on the structure relaxed from parallel spins. With the full k-points, and relaxed only where that promised a gain, the best other state lies 9.6 meV per magnetic atom higher. One rougher run, whose opposed spins are slight within the atomic spheres, ended 0.1 meV per magnetic atom below parallel spins, and isn't counted among the other states. So parallel spins may lead by less or not at all. The atoms that count as magnetic here are 1/3 of the Y."]}}